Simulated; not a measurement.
{"formula": "FeF3", "space_group": "P6/mmm", "property": "band gap", "method": {"name": "HSE06, without phonons or spin–orbit coupling", "program": "dft", "known_error": "In our tests on 44 magnetic insulators of 3d metals, HSE06 missed the measured gap, mostly an edge of absorption, by 0.7 eV on average, and was usually too wide."}, "notes": ["Whether the gap is direct is judged in the zone of the magnetic cell, which is twice as large as the crystal's primitive cell and folds its bands.", "Excitations within a partly filled d shell can absorb light far below this gap.", "The remaining notes are on the crystal's structure and ground state.", "r²SCAN+U can choose the wrong magnetic order, or give one to a crystal that really has none."], "caution": "The crystal's structure or ground state is in some doubt; see the notes after the results.", "structure": {"cell": {"a": 7.472, "c": 3.858}, "sites": [["Fe", "3f", 0.5, 0, 0], ["F", "3g", 0.5, 0, 0.5], ["F", "6l", 0.2117, 0.4234, 0]], "relaxed_in": "r²SCAN+U (U = 2.5 eV on Fe)", "starting_structure": "a calculated one from the Open Quantum Materials Database"}, "values": {"band_gap_eV": 5.04, "gap_type": "indirect, but nearly direct", "least_direct_gap_eV": 5.06, "sizes_of_the_largest_moments_within_atomic_spheres_μB": {"Fe": 4.13, "F": 0.16}}, "measured": ["Measured: ordered moment 4.07 μB (hexagonal tungsten bronze, for Fe, neutron diffraction)."], "ground_state": {"method": "r²SCAN+U", "program": "dft", "energy_above_hull_meV_per_atom": 19, "band_gap_eV": 3.76, "magnetic_order": "antiferromagnetic"}, "notes_on_the_results": {"notes": ["The remaining notes are on the crystal's structure and ground state.", "The crystal lies 19 meV per atom above another structure of this formula, a measured one (COD 1000476) in space group R-3c.", "A non-collinear magnetic order, of which none was calculated, is likely to be lower."]}, "run_times": {"this_property": ["HSE06 single point with band energies (24 atoms, 16 k-points, bands at 5 k-points, spin-polarised): 2.6 min on 16 vCPUs (Intel Xeon)."]}}